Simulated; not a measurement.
{"formula": "Cu2ZrTe3", "space_group": "P2_1/m", "property": "plasma frequency and Fermi velocity", "method": {"name": "r²SCAN+rVV10", "program": "The DFT code and BoltzTraP2 26.3.1", "known_error": "In our tests on 28 metals, its plasma frequencies missed the measured ones by 13% in the median and were mostly too high, most of all in the magnets Fe and FeSn, at 1.7 and 2.6 times the measured."}, "notes": ["BoltzTraP2 interpolated the bands from 497 irreducible k-points. The sums over the Fermi surface are at 300 K, without spin–orbit coupling. The plasma frequency is Drude's, unscreened. All electrons are taken to have one mean free path λ, which isn't calculated. Correlations that make electrons heavier are left out.", "The remaining notes are on the crystal's structure and ground state.", "r²SCAN+rVV10 puts Cu's and Ag's filled d levels too high, so such a compound's gap is typically 0.6 to 1.1 eV too narrow, and can close."], "caution": "Some of these results are doubtful; see the notes after them.", "structure": {"cell": {"a": 7.605, "b": 3.981, "c": 10.624, "beta": 104.85}, "sites": [["Cu", "2e", 0.042, 0.25, 0.4301], ["Cu", "2e", 0.5816, 0.25, 0.0864], ["Zr", "2e", 0.2344, 0.25, 0.7052], ["Te", "2e", 0.5922, 0.25, 0.8396], ["Te", "2e", 0.7264, 0.25, 0.4976], ["Te", "2e", 0.9388, 0.25, 0.1724]], "relaxed_in": "r²SCAN+rVV10", "starting_structure": "a calculated one from the Alexandria database"}, "values": {"plasma_frequency_eV": 0.31, "rms_fermi_velocity_1e5_m_per_s": 1.87, "resistivity_times_mean_free_path_1e-16_ohm_m2": null, "lowest_plasma_frequency_eV": 0.08, "highest_plasma_frequency_eV": 0.51, "resistivity_times_mean_free_path_along_best_axis_1e-16_ohm_m2": 439, "resistivity_times_mean_free_path_along_worst_axis_1e-16_ohm_m2": null}, "ground_state": {"method": "r²SCAN+rVV10", "program": "dft", "energy_above_hull_meV_per_atom": 23, "magnetic_order": "none"}, "notes_on_the_results": {"notes": ["The plasma frequency is 0.51 eV along b, 0.15 at 16° from c and 0.08 at 16° from the normal to the bc plane, with a root mean square of 0.31. On their own k-mesh, these sums have 0.027 states per eV and atom at the Fermi level.", "The resistivity times λ is 439 × 10⁻¹⁶ Ω m² along b, 3100 at 15° from c and 9800 at 15° from the normal to the bc plane, with a harmonic mean of 1100. A product of over 999 isn't given as a value, since it is only rough, and the k-mesh's noise can make it far too low.", "A plasma frequency under 0.2 eV may be mostly the k-mesh's noise.", "In this method it has few carriers, whose number rests on a slight overlap of the bands, so these figures are only rough.", "The remaining notes are on the crystal's structure and ground state.", "The crystal lies 23 meV per atom above another structure of this formula, one from the Materials Project in space group C2/m."]}, "run_times": {"this_property": ["r²SCAN+rVV10 single point with band energies, 5 runs (12 atoms, 140 k-points): from 11 s (bands at 77 k-points) to 28 s (bands at 497 k-points) on 16 vCPUs (AMD EPYC), summing to 1.8 min.", "BoltzTraP2, band interpolation and Boltzmann transport, 3 runs (12 atoms, 4 bands): from 2 s (77 irreducible k-points) to 2 s (497 irreducible k-points) on 4 vCPUs (Intel Xeon), summing to 6 s.", "Together these used 29 vCPU-minutes."]}}